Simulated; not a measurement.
{"formula": "V3MnRu4", "space_group": "Pmmm", "property": "Mössbauer parameters", "of": {"nucleus": "99Ru"}, "method": {"name": "r²SCAN", "program": "dft", "known_error": "In our tests its isomer shifts missed 11 measured ones by 0.06 mm/s on average, of a range of 1.9."}, "notes": ["The parameters are for atoms at rest. Velocities are for the γ ray of 89.4 keV. The coupling is eQVzz, for the excited level's tabulated quadrupole moment Q of +231 mb (Stone, IAEA, INDC(NDS)-0833, 2021). A site's number counts its element's sites in the structure's order.", "The hyperfine field rests on the calculated magnetic order, leaves out its orbital and dipolar parts, which can be as large, and isn't given as a value. In our tests on two oxides, with parallel spins, it was 0.9 and 2.9 times the measured one.", "The isomer shift is against Ru metal, from the density at the nucleus by a straight line that is fitted to the measured shifts of 11 sites. Four of those are complex ions, which we calculated in salts of our own choice. We haven't compared this nucleus's calculated couplings with measured ones.", "The gradients are those of the magnetic state, whose order, uneven filling of the orbitals or slight distortion can give a site a gradient or an asymmetry that the structure's symmetry forbids.", "The remaining notes are on the crystal's structure and ground state.", "r²SCAN can give a metal moments that are too large, or that the real one lacks, and can choose the wrong order."], "structure": {"cell": {"a": 2.987, "b": 4.26, "c": 8.445}, "sites": [["V", "1a", 0, 0, 0], ["V", "2r", 0, 0.5, 0.2591], ["Mn", "1c", 0, 0, 0.5], ["Ru", "1f", 0.5, 0.5, 0], ["Ru", "1h", 0.5, 0.5, 0.5], ["Ru", "2s", 0.5, 0, 0.2373]], "relaxed_in": "r²SCAN", "starting_structure": "a calculated one from the Alexandria database"}, "values": {"sites": {"Ru1": {"isomer_shift_mm_per_s": 0.05, "quadrupole_coupling_mm_per_s": 0.18, "Vzz_1e21_V_per_m2": 2.27, "asymmetry": 0.75, "Vzz_axis": "along a", "contact_hyperfine_field_T": null}, "Ru2": {"isomer_shift_mm_per_s": 0.0, "quadrupole_coupling_mm_per_s": 0.38, "Vzz_1e21_V_per_m2": 4.92, "asymmetry": 0.03, "Vzz_axis": "along c", "contact_hyperfine_field_T": null}, "Ru3": {"isomer_shift_mm_per_s": 0.02, "quadrupole_coupling_mm_per_s": -0.06, "Vzz_1e21_V_per_m2": -0.8, "asymmetry": 0.37, "Vzz_axis": "along b", "contact_hyperfine_field_T": null}}, "mean_isomer_shift_mm_per_s": 0.02}, "ground_state": {"method": "r²SCAN", "program": "dft", "energy_above_hull_meV_per_atom": 26, "magnetic_order": "antiferromagnetic"}, "notes_on_the_results": {"notes": ["At Ru1 the calculation gives a contact hyperfine field of zero.", "At Ru2 the calculation gives a contact hyperfine field of zero.", "At Ru3, a coarser mesh of k-points changes the quadrupole coupling by 0.01 mm/s.", "At Ru3 the calculation gives a contact hyperfine field of zero.", "By Löwdin's projections, Ru1's d orbitals hold 7.32 electrons, and dxy + dx²−y² − (dxz + dyz)/2 − dz² is +0.01, with z along the axis of Vzz; Ru2's d orbitals hold 7.46 electrons, and dxy + dx²−y² − (dxz + dyz)/2 − dz² is +0.12, with z along the axis of Vzz; Ru3's d orbitals hold 7.38 electrons, and dxy + dx²−y² − (dxz + dyz)/2 − dz² is +0.03, with z along the axis of Vzz. These counts move charge from anions to cations, so they compare only between sites with like neighbours, and to about 0.03 electron. A positive imbalance makes Vzz more positive, but uneven p orbitals, which aren't counted, often outweigh it.", "The remaining notes are on the crystal's structure and ground state.", "The crystal lies 26 meV per atom above another structure of this formula, one built by analogy with a form of V₃Ru₄Si, in space group R-3m."]}, "run_times": {"this_property": ["r²SCAN single point with electric field gradients, 2 runs (16 atoms, spin-polarised): 26 s (396 k-points) and 52 s (864 k-points) on 16 vCPUs (Intel Xeon).", "r²SCAN single point (16 atoms, 384 k-points, spin-polarised): 36 s on 16 vCPUs (Intel Xeon).", "Together these used 30 vCPU-minutes."]}}